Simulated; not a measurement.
{"step": "Cu(hfac)(cod)* → Cu(cyclo[CCH2CH2CHCHCH2CH2CH])(hfac)* + H*", "covered_by": "hfac*, 3 in the cell, or 1.6 a nm²", "abbreviations": {"cod": "1,5-cyclooctadiene, C8H12", "hfac": "hexafluoroacetylacetonate, C5HO2F6"}, "face": "θ-CuAl₂(001)", "about": "Part of a network of reactions for the thermal atomic layer deposition of CuAl2 on itself. The slab was cut from the crystal at rev-vdW-DF2's lattice (a = 6.044, c = 4.870 Å), and is 7.1 Å thick, with its lowest 55% of atoms held and Al outermost. In rev-vdW-DF2 it had the lowest surface energy of 29 endings of 9 low-index faces that aren't polar, each in its smallest cell, at chemical potentials midway between those of the film's equilibria with its two neighbouring solids. In rev-vdW-DF2's tests of this slab with Cl, CO and an adatom, a finer k-mesh than the energies' moved an energy of adsorption by up to 0.07 eV (5.8%), a wider cell (where the site was the same) by 0.02 eV (1.8%), and more held layers by 0.10 eV (8.0%), where the percentages are of those energies' mean size. The film is taken to be this form of the crystal, though it may grow in another, or be amorphous.", "method": "Plane-wave PAW DFT in our DFT code. rev-vdW-DF2 made the structures and vibrations, from starts that learned potentials proposed, and r²SCAN+rVV10, optB88-vdW and RPBE are single points on those structures. optB88-vdW is close kin to rev-vdW-DF2, so their agreement shows little. RPBE has no dispersion, so it binds large fragments too weakly, to the slab and to each other. A star marks what is adsorbed. Energies are electronic, with no zero-point energy unless they say so. PET-MAD ran with D3 dispersion. The slab is Al80Cu30, with its lowest 60 atoms held, in a cell of 1.83 nm² by 27.5 Å, with a dipole correction. Its k-mesh is 2×2 shifted for structures and 3×3 for energies, which are extrapolated from a Gaussian smearing of 0.2 eV. Each energy had a search for lower electronic states. rev-vdW-DF2's also tested for a magnet, and the other methods have spin only where it found one. In a bond or a structure the slab's atoms are marked (s) and the layer's (l), and z is from the slab's highest atom under the layer alone. Atoms count as bonded within 1.22 times the sum of their covalent radii plus 0.1 Å, and hollows of different stacking aren't told apart. Wavenumbers are with the slab held still, so by the reduced mass the stretch of a bond to one of its atoms is too low, by up to about half where that atom is much the lighter. The layer is held still too, so the stretch of a heavy atom's bond to one of its light atoms can be several times too low. The layer's copies are spectators, and whatever the equation names is added to them. Every structure has that same count, which stay whole on the slab but are arranged anew, and its energy is taken against the layer alone, as its own search arranged it, which needn't be the lowest way. What is added can squeeze the spectators into the rest of a small cell, which can cost more than on a wide face at this coverage. Only a metal atom that is added, bare or in a complex, may bond to spectators, and not if one of its ligands is their like. Any other bond to one counts as another species, and so as another step. Whether such a layer would form, or last at a process's temperature, isn't tested here. Each reactant and product is at its lowest found, in a cell of its own with the whole layer. But Cu(hfac)(cod)* was sought by landing the free molecule, so a lower form may lie behind a barrier. A path may pass through such a form, and the values still count from the given one.", "the_layer_alone_in_rev-vdW-DF2": {"copies_by_their_bonds": {"C to 1 Al; O to 1 Al; O to 2 Al": 1, "C to 1 Al; O to 2 Al (×2)": 1, "C to 1 Al (×2); C to 2 Al; O to 2 Al (×2)": 1}, "it_rebuilds_the_face": "It moves atoms of the slab by up to about 1.0 Å."}, "search": "The learned potential PET-MAD began 18 scans and 40 guesses with the bonds half made, tried tops in 64 further arrangements of the spectators, and refined the lowest. A further search put DFT's top on the clean face among the spectators. Another search began from a low pose of Cu(hfac)(cod)* that DFT had relaxed. DFT tried only the lowest few paths, and a lower one may exist. Moves between sites, of the spectators too, are taken to be faster than the step.", "known_errors": ["Against 15 barriers of small molecules on Ru, Rh, Ir and NiAl, derived from measurements (three are those of functionals that match molecular beams, one of them RPBE), the mean absolute error was 0.41 eV (46% of the mean size) in rev-vdW-DF2, 0.50 (55%) in r²SCAN+rVV10, 0.35 (39%) in optB88-vdW and 0.16 (18%) in RPBE. On average rev-vdW-DF2 put the 7 from the gas 0.56 eV (77%) too low, the 5 splittings on the surface 0.29 eV (31%) too low and the 3 recombinations 0.28 eV (22%) too high. In rev-vdW-DF2, 29 differences between them of over 0.2 eV (0.87 on average) were 58% off, and 86% had the right sign. So rev-vdW-DF2 missed our pass mark (0.2 eV and 25%, with differences under 50% off and 85% right in sign). RPBE met it. Trends between faces are barely tested. No measured case had a halogen, a precursor or a large ligand, or was on Mo or a silicide.", "In all 26 whole reactions that were checked against tabulated enthalpies (of metal halides, carbonyls and RuO₄), all four methods put the way from the gaseous precursor to the film too far uphill, by a mean 1.6 to 1.9 eV a molecule (47% to 57% of the mean size). Their spread doesn't show this error, and how it's shared among the steps is unknown.", "That check is of clean faces. Among spectators only two values were checked, water's binding among O on Ru and CO's barrier to burning among O on Rh (with 0.44 of a layer, against the measured 0.5), and the mean absolute error was 0.18 eV (20% of the mean size) in rev-vdW-DF2, 0.33 (37%) in r²SCAN+rVV10, 0.18 (21%) in optB88-vdW and 0.27 (30%) in RPBE. These are too few for a pass.", "A lower arrangement may exist. A fragment that is no step's reactant has seldom had such a start.", "Of 161 random states and tops on covered faces, a search twice as long from another seed found one lower by over 0.1 eV for 29 (18%), by 1.12 eV at most, and only a higher one for 25. It found one for 1 of the 2 that had none.", "In 14 random cases with no spin in the narrower cells, VASP's r²SCAN+rVV10 gave the saddles' heights over their two ends within 0.008 eV of this program's on average (1.0% of their mean size), and 0.04 eV at worst."], "outcome": "The top is a saddle that was converged on DFT's forces, with a negative curvature along its mode. DFT relaxations from its two sides gave the structures before and after it. Those could stop at 0.05 eV/Å, so either may be a shelf and no true minimum.", "top_above_the_reactants_eV": {"covered": {"rev-vdW-DF2": 1.56, "r²SCAN+rVV10": 1.57, "optB88-vdW": 1.59, "RPBE": 1.42, "range": "0.17 eV, 11% of their mean size (0.03 eV without RPBE)"}}, "top_above_the_free_molecule_eV": {"covered": {"rev-vdW-DF2": -0.97, "r²SCAN+rVV10": -1.34, "optB88-vdW": -1.45, "RPBE": 1.81, "range": "3.26 eV, 234% of their mean size (0.48 eV without RPBE)", "signs": "differ, but only by RPBE's"}}, "entrance": "PET-MAD pressed the molecule through the layer onto the slab and lifted it off in several ways, and DFT relaxed only the highest point of the lowest one or two, with the height of its centre held and springs that keep its bonds from stretching far, which can raise it. A point whose layer then moved by over 0.8 Å is passed over, so the easiest way in may be lower. It lay 3.1 Å from the slab, and at -0.69 eV against the free molecule in rev-vdW-DF2. So no clear barrier over the gas was seen, but the potential may hide one further in. The layer moved by up to 0.4 Å in that relaxation, so a point further in may lie higher.", "rates": {"about": "By transition-state theory, at kT/h over the highest in free energy of the top and the two sides, with no tunnelling, diffusion or count of equivalent paths. Where two fragments meet, a constant is per site, and is to be multiplied by both coverages. The adsorbate's atoms vibrate harmonically on a rigid slab, with imaginary modes and those under 50 cm⁻¹ raised to that, which understates the entropy of what is loosely bound. They leave out the layer's own vibrations and the entropy of its arrangements. The products apart have no energy here, so no rise to them is counted.", "°C": [200, 300, 400], "forward": {"rev-vdW-DF2_zero_point_change_to_the_top_eV": -0.19, "rev-vdW-DF2_prefactor_over_the_top_at_300_°C_per_s": "8.3e+12", "log10_rate_constant_per_s": {"rev-vdW-DF2": [-1.8, 0.9, 2.7], "r²SCAN+rVV10": [-1.9, 0.7, 2.6], "optB88-vdW": [-2.1, 0.6, 2.5], "RPBE": [-0.3, 2.1, 3.8], "range": [1.8, 1.5, 1.3], "range_without_RPBE": [0.3, 0.3, 0.2]}}, "from_the_gas": {"about": "Of an ideal gas that is trapped at every collision, and then either leaves or takes this step, on 15 sites a nm². It assumes a free way to where the path begins, which may be a ready hole in the layer, so the real chance may be orders of magnitude lower.", "collisions_per_site_and_s_at_10_Pa": [4100.0, 3800.0, 3500.0], "log10_chance_per_collision_if_the_way_in_is_free": {"rev-vdW-DF2": [0.0, 0.0, 0.0], "r²SCAN+rVV10": [0.0, 0.0, 0.0], "optB88-vdW": [0.0, 0.0, 0.0], "RPBE": [-25.4, -22.1, -19.8], "range": [25.4, 22.1, 19.8], "range_without_RPBE": [0.0, 0.0, 0.0]}}}, "in_rev-vdW-DF2": {"apart": {"Cu(hfac)(cod)*": "Cu to 3 Al; O to 1 Al (×2); C to 1 Al"}, "along_the_path": {"before": {"eV_against_the_top_on_the_structures_mesh": -1.55, "parting_C2–H3_Å": 1.09, "bonded": "Cu to 3 Al; O to 1 Al (×2); C to 1 Al"}, "top": {"eV_against_the_top_on_the_structures_mesh": 0.0, "parting_C2–H3_Å": 2.15, "bonded": "Cu to 2 Al; O to 1 Al (×2); C to 1 Al"}, "after": {"eV_against_the_top_on_the_structures_mesh": 0.0, "parting_C2–H3_Å": 2.3, "bonded": "Cu to 2 Al; H to 1 Al; O to 1 Al (×2); C to 1 Al"}}, "at_the_top": {"bonds_to_the_slab_Å": {"Cu1–Al(s)": [2.51, 2.64], "O22–Al(s)": [1.83], "C23–Al(s)": [2.17], "O27–Al(s)": [1.82]}, "own_bonds_Å": {"Cu1–C2": 1.98, "Cu1–H3": 1.49, "C2–C4": 1.34, "C4–C6": 1.51, "C6–C9": 1.54, "C9–C12": 1.5, "C12–C14": 1.34, "C14–C16": 1.5, "C2–C19": 1.5, "C16–C19": 1.54, "Cu1–O22": 2.06, "O22–C23": 1.43, "C23–C24": 1.47, "C24–C26": 1.35, "C26–O27": 1.35, "C26–C28": 1.52, "C28–F29": 1.35, "C28–F30": 1.35, "C28–F31": 1.39, "C23–C32": 1.52, "C32–F33": 1.36, "C32–F34": 1.36, "C32–F35": 1.36}, "bader_charge_e": -2.38, "bader_charges_e": {"Cu1": 0.26, "C2": -0.23, "C4": -0.02, "C6": 0.05, "C9": 0.06, "C12": -0.04, "C14": -0.03, "C16": 0.05, "C19": 0.06, "O22": -1.28, "C23": 0.05, "C24": -0.05, "C26": 0.55, "O27": -1.33, "C28": 1.71, "F29": -0.62, "F30": -0.63, "F31": -0.65, "C32": 1.7, "F33": -0.64, "F34": -0.62, "F35": -0.65}, "work_function_eV": {"the_layer_alone": 5.11, "with_it": 4.76}, "wavenumbers_cm-1": "264i 38 48 55 60 65 69 79 84 91 94 106 114 122 137 152 159 174 195 208 218 238 246 251 278 307 325 331 340 348 371 379 397 461 474 477 497 512 517 538 552 594 614 633 636 662 684 715 729 756 779 807 824 846 848 862 873 903 936 961 964 976 990 1007 1037 1045 1055 1079 1081 1111 1131 1149 1168 1174 1191 1205 1235 1255 1288 1303 1313 1335 1337 1349 1385 1408 1418 1421 1464 1603 1607 1671 1849 2901 2921 2934 2948 2955 2980 3000 3007 3027 3047 3050 3113", "to_the_nearest_spectators_Å": ["H17–F(l) 2.43", "F33–F(l) 2.62", "Cu1–F(l) 2.84"]}}, "notes": ["Cu(hfac)(cod)* is bound differently on the clean face (Cu to 1 Al; O to 1 Al; C to 1 Al; O to 2 Al), so the two faces' values are of unlike states.", "The two faces' tops are bound in unlike ways, so their difference includes a change of path.", "In RPBE the reactant lies above the free molecule at this structure, so barriers and rates from that state mean little there."], "doubts": ["Some of these results are doubtful; see the notes after them."], "notes_on_the_results": {"doubts": ["Cu(hfac)(cod)*, with the layer, moves an atom of the slab by about 0.82 Å, so it doesn't simply lie on the face as that was cut.", "In rev-vdW-DF2 1 of 7 starts of Cu(hfac)(cod)* didn't stay as they were. The lowest of those became Cu(cod)* + hfac*, 0.78 eV above the given state, which may be short-lived.", "On PET-MAD 18 of 112 starts of Cu(hfac)(cod)* broke up, so it may split where it reaches the slab, as most of those starts put it in a ready hole in the layer. Its state is only the lowest that stayed whole.", "In rev-vdW-DF2 4 of 5 starts of Cu(hfac)(cod)* on the clean face didn't stay as they were. The lowest of those became Cu(cod)* + hfac*, 0.62 eV below the given state, which may be short-lived.", "On PET-MAD 19 of 112 starts of Cu(hfac)(cod)* on the clean face broke up, so it may split as it lands. Its state is only the lowest that stayed whole.", "The top, with the layer, moves an atom of the slab by about 0.81 Å, so it doesn't simply lie on the face as that was cut."]}, "run_times": ["a search for a fragment's layers with the learned potential PET-MAD (208 atoms): 3,384 s on 16 vCPUs (AMD EPYC).", "anneals by molecular dynamics, and relaxations with a learned potential, and not DFT (152 atoms): 115 s on one shared H100.", "relaxations with a learned potential, and not DFT (152 atoms): 2 s on one shared H100.", "rev-vdW-DF2 relaxation of a slab in our DFT code, 5 runs (152 atoms): 135 to 252 s each on 16 vCPUs (AMD EPYC).", "rev-vdW-DF2 single point on a slab in our DFT code, with a search for lower electronic states, 2 runs (152 atoms): 69 to 231 s each on 16 vCPUs (AMD EPYC).", "a search for a fragment's poses with the learned potential PET-MAD (145 atoms): 3,083 s on 16 vCPUs (AMD EPYC).", "a search for a step's saddles with the learned potential PET-MAD, 4 runs (145 to 187 atoms): 1,875 to 3,294 s each on 16 vCPUs (AMD EPYC, Intel Xeon).", "a search for a fragment's poses among spectators with the learned potential PET-MAD (187 atoms): 4,496 s on 16 vCPUs (AMD EPYC).", "rev-vdW-DF2 search for a saddle and its ends in our DFT code, with the learned potential PET-MAD choosing the steps, 4 runs (187 atoms): 1,000 to 4,770 s each on 16 vCPUs (AMD EPYC, Intel Xeon).", "a run of our DFT code that needed more memory, 2 runs (152 to 187 atoms): 260 to 528 s each on 16 vCPUs (AMD EPYC, Intel Xeon).", "rev-vdW-DF2 single point on a slab in our DFT code, with a search for lower electronic states, 2 runs (152 to 187 atoms): 221 to 236 s each on 32 vCPUs (AMD EPYC).", "r²SCAN+rVV10 single point on a slab in our DFT code, with a search for lower electronic states, 2 runs (152 to 187 atoms): 349 to 398 s each on 16 vCPUs (AMD EPYC).", "optB88-vdW single point on a slab in our DFT code, with a search for lower electronic states, 2 runs (152 to 187 atoms): 121 to 169 s each on 16 vCPUs (AMD EPYC).", "RPBE single point on a slab in our DFT code, with a search for lower electronic states, 2 runs (152 to 187 atoms): 83 to 162 s each on 16 vCPUs (AMD EPYC, Intel Xeon).", "rev-vdW-DF2 force constants of an adsorbate by finite differences in our DFT code, 6 runs (187 atoms): 834 to 1,768 s each on 16 vCPUs (AMD EPYC, Intel Xeon)."]}